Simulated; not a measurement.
{"formula": "Sr2Cu3Zn", "space_group": "Fmmm", "property": "electric field gradients and quadrupole couplings", "method": {"name": "r²SCAN", "program": "dft", "known_error": "In our tests on 74 crystals, 83 quadrupole couplings of various elements lay typically 10% from the measured ones, and within 25% four times in five, though small ones can be far off."}, "notes": ["The gradients are for atoms at rest. Vzz is the tensor's principal value of largest size. A coupling is the size of eQVzz/h, for the isotope's tabulated quadrupole moment Q (Stone, IAEA, INDC(NDS)-0833, 2021). A site's number counts its element's sites in the structure's order."], "caution": "Some of these results are doubtful; see the notes after them.", "structure": {"cell": {"a": 8.665, "b": 8.567, "c": 14.786}, "sites": [["Sr", "8f", 0.25, 0.25, 0.25], ["Sr", "8g", 0.2472, 0, 0], ["Cu", "8i", 0, 0, 0.1651], ["Cu", "16m", 0, 0.2479, 0.0827], ["Zn", "8i", 0, 0, 0.3335]], "relaxed_in": "r²SCAN", "starting_structure": "a calculated one from the Alexandria database"}, "values": {"sites": {"Sr1": {"Vzz_1e21_V_per_m2": -3.06, "asymmetry": 0.1, "isotope": "87Sr", "quadrupole_coupling_size_MHz": 22.6, "highest_NQR_line_MHz": 3.76}, "Sr2": {"Vzz_1e21_V_per_m2": -3.89, "asymmetry": 0.1, "isotope": "87Sr", "quadrupole_coupling_size_MHz": 28.7, "highest_NQR_line_MHz": 4.78}, "Cu1": {"Vzz_1e21_V_per_m2": 3.63, "asymmetry": 0.27, "Vzz_axis": "along a", "isotope": "63Cu", "quadrupole_coupling_size_MHz": 19.3, "highest_NQR_line_MHz": 9.79}, "Cu2": {"Vzz_1e21_V_per_m2": 4.06, "asymmetry": 0.18, "Vzz_axis": "along a", "isotope": "63Cu", "quadrupole_coupling_size_MHz": 21.6, "highest_NQR_line_MHz": 10.8}, "Zn": {"Vzz_1e21_V_per_m2": 5.63, "asymmetry": 0.06, "isotope": "67Zn", "quadrupole_coupling_size_MHz": 16.6, "highest_NQR_line_MHz": 4.98}}}, "ground_state": {"method": "r²SCAN", "program": "dft", "energy_above_hull_meV_per_atom": 52, "magnetic_order": "none"}, "notes_on_the_results": {"notes": ["By Löwdin's projections, Cu1's d orbitals hold 9.80 electrons, and dxy + dx²−y² − (dxz + dyz)/2 − dz² is −0.01, with z along the axis of Vzz; Cu2's d orbitals hold 9.80 electrons, and dxy + dx²−y² − (dxz + dyz)/2 − dz² is −0.01, with z along the axis of Vzz. These counts move charge from anions to cations, so they compare only between sites with like neighbours, and to about 0.03 electron. A positive imbalance makes Vzz more positive, but uneven p orbitals, which aren't counted, often outweigh it.", "At Sr1, Sr2 and Zn, a coarser mesh of k-points may change the gradient by up to a quarter, or by 0.04 × 10²¹ V/m² where it is small."]}, "run_times": {"this_property": ["r²SCAN single point with electric field gradients, 2 runs (12 atoms): 14 s (720 k-points) and 18 s (360 k-points) on 16 vCPUs.", "r²SCAN single point (12 atoms, 360 k-points): 13 s on 16 vCPUs (AMD EPYC).", "Together these used 12 vCPU-minutes."]}}